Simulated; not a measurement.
{"formula": "Ca5MgGa2", "space_group": "I4/mcm", "property": "electric field gradients and quadrupole couplings", "method": {"name": "r²SCAN", "program": "dft", "known_error": "These runs use the DFT code's usual PAW data, as the ground state did."}, "notes": ["The gradients are for atoms at rest. Vzz is the tensor's principal value of largest size. A coupling is the size of eQVzz/h, for the isotope's tabulated quadrupole moment Q (Stone, IAEA, INDC(NDS)-0833, 2021). A site's number counts its element's sites in the structure's order.", "The gradients are those of the magnetic state, whose order, uneven filling of the orbitals or slight distortion can give a site a gradient or an asymmetry that the structure's symmetry forbids. Where it makes a site's atoms differ, the largest is given. An NQR line leaves out the hyperfine field of that order, which would split it."], "caution": "Some of these results are doubtful; see the notes after them.", "values": {"sites": {"Ca1": {"Vzz_1e21_V_per_m2": 1.98, "asymmetry": 0.0, "isotope": "43Ca", "quadrupole_coupling_size_MHz": 1.95, "highest_NQR_line_MHz": 0.419}, "Ca2": {"Vzz_1e21_V_per_m2": -1.3, "asymmetry": 0.39, "isotope": "43Ca", "quadrupole_coupling_size_MHz": 1.28, "highest_NQR_line_MHz": 0.271}, "Mg": {"Vzz_1e21_V_per_m2": -0.43, "asymmetry": 0.0, "isotope": "25Mg", "quadrupole_coupling_size_MHz": 2.05, "highest_NQR_line_MHz": 0.614}, "Ga": {"Vzz_1e21_V_per_m2": -4.31, "asymmetry": 0.68, "Vzz_axis": "at right angles to c (towards a neighbouring Ga)", "isotope": "69Ga", "quadrupole_coupling_size_MHz": 17.8, "highest_NQR_line_MHz": 9.55}}}, "structure": {"cell": {"a": 8.151, "c": 15.279}, "sites": [["Ca", "4c", 0, 0, 0], ["Ca", "16l", 0.1716, 0.6716, 0.1352], ["Mg", "4a", 0, 0, 0.25], ["Ga", "8h", 0.3865, 0.8865, 0]], "relaxed_in": "r²SCAN", "starting_structure": "a calculated one from the Alexandria database"}, "ground_state": {"method": "r²SCAN", "program": "dft", "energy_above_hull_meV_per_atom": 37, "magnetic_order": "ferromagnetic", "kind_of_order_is_decided_in_this_method": false}, "notes_on_the_results": {"notes": ["By Löwdin's projections in the DFT code, Ga's p orbital along the axis of Vzz holds 0.90 electrons, and the two across it 0.98 each on average. These counts move charge from anions to cations, so they compare only between sites with like neighbours, and to about 0.03 electron. In our tests an imbalance of under 0.2 electron followed the gradient poorly.", "At Ca1, Ca2 and Mg, a coarser mesh of k-points may change the gradient by up to a quarter, or by 0.04 × 10²¹ V/m² where it is small.", "The remaining notes are on the crystal's structure and ground state.", "The magnetic order is undecided, since no order with opposed spins was tried. DFT often gives a metal weak moments that the real one lacks, so this one's may not be real."]}, "run_times": {"this_property": ["r²SCAN single point with electric field gradients (16 atoms, 432 k-points, spin-polarised): 2.6 min on 16 vCPUs (Intel Xeon).", "r²SCAN single point with electric field gradients on a coarser k-mesh as a check (16 atoms, 200 k-points, spin-polarised): 4.2 min on 4 vCPUs (Intel Xeon).", "r²SCAN single point, 2 runs (16 atoms, 200 k-points, spin-polarised): 62 to 74 s each on 16 vCPUs (AMD EPYC).", "Together these used 95 vCPU-minutes."]}}